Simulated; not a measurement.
{"formula": "Ba2YBi2", "space_group": "Ibam", "property": "relaxed structure and formation energy", "method": {"name": "r²SCAN+rVV10", "program": "our DFT code"}, "notes": ["A learned potential took the relaxation's first steps, and DFT finished it. No distortion of lower symmetry was looked for, except any that an order of spins or orbitals brings, so the crystal may be unstable against one.", "The hull is built from a list of measured and predicted phases of these elements, in the same method. Most of those were relaxed by a learned potential and then loosely by DFT, which in a few left the potential's cell as it was.", "In our tests the cohesive energies of 22 transition metals missed by 0.4 eV per atom on average, and a compound carries its elements' errors in proportion.", "Without spin–orbit coupling, which lowers free atoms of Tl, Pb, Bi and Po, the cohesive energy is too high.", "The states at the Fermi level are averaged over about 0.1 eV.", "The formation energy is relative to bcc Ba, hcp Y (ferromagnetic in r²SCAN+rVV10, unlike the real metal; the moments lower that metal by about 40 meV per Y atom) and rhombohedral Bi.", "Our list of phases has no other structure of this formula, so none was compared.", "r²SCAN+rVV10 can give a metal moments that are too large, or that the real one lacks, and can choose the wrong order."], "caution": "Some of these results are doubtful; see the notes after them.", "structure": {"cell": {"a": 8.323, "b": 14.3, "c": 7.157}, "sites": [["Ba", "8j", 0.1609, 0.3543, 0], ["Y", "4a", 0, 0, 0.25], ["Bi", "8j", 0.2378, 0.1124, 0]], "relaxed_in": "r²SCAN+rVV10", "before_relaxation": {"source": "a calculated one from the Alexandria database", "space_group": "Ibam", "cell": {"a": 8.585, "b": 14.249, "c": 7.194}, "sites": [["Ba", "8j", 0.1555, 0.3542, 0], ["Y", "4a", 0, 0, 0.25], ["Bi", "8j", 0.2391, 0.1096, 0]]}}, "values": {"formation_energy_eV_per_atom": -1.002, "energy_above_hull_meV_per_atom": 107, "cohesive_energy_eV_per_atom": 3.78, "band_gap_eV": 0.0, "states_at_fermi_level_per_eV_per_atom": 0.39, "unenhanced_sommerfeld_coefficient_mJ_per_K2_per_mol_of_atoms": 0.93, "density_g_per_cm3": 6.09, "volume_Å3_per_atom": 42.59, "magnetic_order": "antiferromagnetic", "kind_of_order_is_decided_in_this_method": false, "net_moment_μB_per_formula_unit": 0.0, "formation_energy_with_spin_orbit_eV_per_atom": -0.985, "band_gap_with_spin_orbit_eV": 0.0, "states_at_fermi_level_with_spin_orbit_per_eV_per_atom": 0.39, "dimensions_of_bonding": 3, "is_polar": false, "nearest_neighbours_Å": {"Y–Bi": 3.11, "Ba–Bi": 3.52}, "neighbours": {"Ba": "5 Bi at 3.52 to 3.79 Å and 2 Y at 3.94 Å", "Y": "4 Bi at 3.11 Å, 2 Y at 3.58 Å and 4 Ba at 3.94 Å", "Bi": "2 Y at 3.11 Å (70° apart) and 5 Ba at 3.52 to 3.79 Å"}, "lowest_mixture_of_other_formulas": [{"formula": "Ba5Bi3", "space_group": "P6_3/mcm", "share_of_atoms": 0.64, "formation_energy_eV_per_atom": -1.155, "structure_is_from": "the Materials Project"}, {"formula": "YBi", "space_group": "Fm-3m", "share_of_atoms": 0.2, "formation_energy_eV_per_atom": -1.141, "structure_is_from": "the Materials Project"}, {"formula": "Y5Bi3", "space_group": "Pnma", "share_of_atoms": 0.16, "formation_energy_eV_per_atom": -0.889, "structure_is_from": "the Materials Project"}], "energy_above_that_mixture_meV_per_atom": 107}, "notes_on_the_results": {"notes": ["The values with spin–orbit coupling rest on a further run, with no atom moved and the spins started along c. All the others leave it out. In our tests on six compounds, our DFT code and VASP differed by 0.01 eV per atom on average in the coupling's effect on the formation energy. The coupling's change in the states at the Fermi level is only rough, above all near a band's edge, since its tetrahedra aren't corrected for the bands' curvature. The states vary steeply with energy near the Fermi level, so their average can be far from the density at that level itself.", "The magnetic order is undecided, since the lowest states are too close to rank with confidence."], "on_the_method": {"known_error": "On compounds with a large volume per atom in our tests, it missed measured formation enthalpies by 0.06 eV per atom and volumes by 1.7% on average. Its competing phases and elements may have used any of our builds. Put on one zero, their energies agreed within 0.13 meV per atom in nine of ten, but about one magnetic run in fifty ended in another state."}}, "run_times": {"relaxation_and_ground_state": ["The learned potential PET-MAD, first guess at the structure, which DFT may not use (10 atoms): 20 s on 4 vCPUs (AMD EPYC).", "Our DFT code, r²SCAN+rVV10 single point, 2 runs (10 atoms): 9 s (75 k-points, light settings) and 32 s (24 k-points, spin-polarised) on 4 vCPUs (AMD EPYC).", "Our DFT code, r²SCAN+rVV10 single point, 9 runs (spin-polarised, light settings): from 9 s (10 atoms, 96 k-points) to 44 s (20 atoms, 64 k-points) on 16 vCPUs (AMD EPYC), summing to 2.9 min.", "Our DFT code, r²SCAN+rVV10 relaxation, 3 runs (spin-polarised): from 21 s (10 atoms, 240 k-points, 2 steps) to 68 s (20 atoms, 120 k-points, 5 steps) on 16 vCPUs, summing to 2.6 min.", "Our DFT code, r²SCAN+rVV10 single point (10 atoms, 75 k-points, spin-polarised, light settings): 35 s on 16 vCPUs (AMD EPYC).", "Our DFT code, r²SCAN+rVV10 single point with band energies (20 atoms, 120 k-points, bands at 86 k-points, spin-polarised): 81 s on 16 vCPUs (AMD EPYC).", "Our DFT code, r²SCAN+rVV10 single point with density of states (20 atoms, 24 k-points, 192-point k-mesh for the density of states, spin-polarised): 40 s on 16 vCPUs (AMD EPYC).", "Our DFT code, r²SCAN+rVV10+SOC single point with density of states (20 atoms, 24 k-points, 192-point k-mesh for the density of states): 2.5 min on 16 vCPUs (AMD EPYC).", "Together these used 2.9 vCPU-hours."]}}